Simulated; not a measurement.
{"formula": "LaFeZr2N4", "space_group": "Cmcm", "property": "orbital make-up of the electronic states", "method": {"name": "r²SCAN, with Löwdin's projections of the states", "program": "our DFT code", "known_error": "In our tests on 61 crystals, our DFT code and VASP agreed within 0.05 eV on a centre and 1 point on a share nine times in ten, but another choice of orbitals often changes a share by 10 to 60% of itself, and typically moves a centre by 0.1 eV, or by 0.3 for an early metal's d and 0.7 for a metal's p."}, "notes": ["Our DFT code projects the states on free atoms' orbitals, made orthogonal by Löwdin's method, and our own script averages over energy, so counts and shares are approximate.", "A shell's centre is the mean energy of the middle 80% of its filled states, over all its element's atoms, and its marks are the means around their 10% and 90% points. Its count includes its share of the bonds, so a formally empty shell has one too.", "What a shell has below the lowest energy that is counted, as in the 2s bands of N, O and F, is left out, so its count can be short.", "Energies are from the Fermi level, and states are counted down to −12 eV. A shell may have gaps between its marks, so its centre is a mean and needn't be a level. Weight in a distant band can pull a mark far out, and the centre too.", "Densities of states are of both spins, and are converged to about 5%, except beside narrow peaks and in dips. Those at the Fermi level are averaged over about 0.1 eV, so beside a steep edge they take in its tail.", "The rest of the states lies in shells that aren't named, such as most elements' outer s, or in no orbital, as between the atoms. Most metals' empty p shells aren't projected on, so their neighbours' counts and shares take in part of that weight.", "The d shell of La is wide enough to take in part of the neighbours' states, so its weight in the filled states and at the Fermi level can be too high.", "The f shell of La is empty in the free atom, so its count is mixed in from other states, and its weight in the filled states and at the Fermi level depends much on the projection.", "The remaining notes are on the crystal's structure and ground state.", "r²SCAN can give a metal moments that are too large, or that the real one lacks, and can choose the wrong order.", "r²SCAN puts the magnetic metals Cr, Fe and Co too low in energy beside many of their compounds, so this crystal's energy above the hull may be too high."], "caution": "The crystal's structure or ground state is in some doubt; see the notes after the results.", "values": {"filled_shells": {"La 5d": {"electrons_per_atom": 1.5, "centre_eV": -3.91, "lower_mark_eV": -6.0, "upper_mark_eV": -1.0}, "La 4f": {"electrons_per_atom": 0.3, "centre_eV": -2.61, "lower_mark_eV": -5.3, "upper_mark_eV": -0.4}, "Fe 3d": {"electrons_per_atom": 6.4, "centre_eV": -3.07, "lower_mark_eV": -5.7, "upper_mark_eV": -0.6}, "Zr 4d": {"electrons_per_atom": 2.2, "centre_eV": -4.05, "lower_mark_eV": -5.9, "upper_mark_eV": -1.0}, "N 2p": {"electrons_per_atom": 4.1, "centre_eV": -4.28, "lower_mark_eV": -5.9, "upper_mark_eV": -2.1}}, "states_at_the_fermi_level_per_eV_per_atom": 0.41, "mean_states_per_eV_per_atom_in_ranges_from_the_fermi_level": {"−1.5 to 0 eV": 0.29, "−0.3 to 0 eV": 0.32, "0 to 0.3 eV": 0.29, "0 to 1.5 eV": 0.33}, "shares_at_the_fermi_level_percent": {"Fe 3d": 48, "Zr 4d": 22, "N 2p": 19, "La 5d": 5, "La 4f": 3, "the rest": 3}, "states_at_the_fermi_level_per_eV_per_atom_of_its_element": {"La 5d": 0.16, "La 4f": 0.092, "Fe 3d": 1.6, "Zr 4d": 0.36, "N 2p": 0.16}}, "structure": {"cell": {"a": 3.31, "b": 11.16, "c": 11.175}, "sites": [["La", "4c", 0, 0.1023, 0.25], ["Fe", "4c", 0, 0.8397, 0.25], ["Zr", "8f", 0, 0.367, 0.0499], ["N", "4a", 0, 0, 0], ["N", "4c", 0, 0.4342, 0.25], ["N", "8f", 0, 0.2651, 0.6117]], "relaxed_in": "r²SCAN", "starting_structure": "a calculated one from the Alexandria database"}, "ground_state": {"method": "r²SCAN", "program": "our DFT code", "energy_above_hull_meV_per_atom": 52, "magnetic_order": "antiferromagnetic"}, "notes_on_the_results": {"notes": ["Within 1.5 eV of the Fermi level the density of states, per eV and atom and averaged over about 0.1 eV, is highest (0.53) at the lower end of that range. Within 1.5 eV of the Fermi level it is lowest (0.080) at −0.90 eV.", "The remaining notes are on the crystal's structure and ground state.", "A non-collinear magnetic order, of which none was calculated, is likely to be lower.", "In its magnetic order, a distortion strains the crystal by up to 0.2% and shifts atoms by up to 0.02 Å, which is averaged out in the structure that is given."]}, "run_times": {"this_property": ["Our DFT code, r²SCAN single point with density of states (32 atoms, 168 k-points, 792-point k-mesh for the density of states, spin-polarised): 3.9 min on 16 vCPUs (AMD EPYC)."]}}